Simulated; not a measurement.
{"material": "amorphous Sb₅₆Te₂₉Se₁₅", "family": "selector and phase-change alloys", "design": {"base": "Sb", "second": "Te", "second_percent": 29, "third": "Se", "third_percent": 15, "fourth": null, "fourth_percent": 0}, "nominal_atomic_percent": {"Sb": 56.0, "Se": 15.0, "Te": 29.0}, "method": "One cell of this glass, which learned potentials quenched from the melt and DFT then relaxed. One cell's values scatter about the glass's. The melts were cooled under a load, which was chosen to bring six trial glasses near their measured densities. So fast a quench leaves more disorder than a real glass has, and the composition may really crystallise or unmix. VASP then calculated the cells in r²SCAN+rVV10 at one k-point, without spin. A cell counts as relaxed if no force is over 0.15 eV/Å. A learned potential proposes how the ions follow a strain or a field, and directions in which it slides are pinned. That can leave one cell's modulus a fifth too high. The moduli are Voigt's averages, an upper bound. Neighbours are counted within 0.4 Å of the sum of their covalent radii but not across four-membered rings, and their means are over the atoms. The mean bond length averages each kind of bond's median. The formation energy is from the elements' crystals and molecules, whose runs had their own cutoff and k-meshes, with no correction. The electrons' responses are plain r²SCAN's. The spectrum is of independent electrons on a finer mesh, with the empty bands raised by HSE06's shift. Tauc's line is fitted where α is 100,000 to 400,000 per cm. The index is at 1550 nm, from that spectrum alone. The index leaves out the defects' absorption, below the Tauc gap or under 0.25 eV in r²SCAN. A nearly gapless cell's index can be a fifth from the others'.", "check_against_measurements": {"summary": "Against measurements on chalcogenide films and glasses, this method's mean error, and its root-mean-square error in a change, were: density 3% low and 4% (32 cases, and 1 with no value); Young's modulus 14% low and 20% (32 cases); index 7% high and 11% (18 cases); dielectric constant κ 4% high and 24% (8 cases, and 2 with no value); Tauc gap 22% low and 29% (27 cases). Over amorphous materials of all sorts, they were 1% high and 2% for 50 bond lengths, and 1% high and 13% for 53 coordination numbers. Between like materials the Tauc gap did no better than predicting no change. There were too few cases to judge dielectric constant κ. No formation energy or thermal conductivity was compared.", "properties": {"density": {"bar": "met", "least_change_taken_as_resolved": "10%"}, "Young's modulus": {"bar": "missed, with an error in a change of 20%, against a bar of 13% and 44% for predicting no change", "least_change_taken_as_resolved": "22%"}, "refractive index": {"bar": "missed, with an error in a change of 11%, against a bar of 3.5% and 22% for predicting no change", "least_change_taken_as_resolved": "13%"}, "mean bond length": {"bar": "missed, with an error in a change of 2.7% among films, against a bar of 2% and 22% for predicting no change", "least_change_taken_as_resolved": "4%"}, "mean coordination number": {"bar": "missed, with an error in a change of 13% (15% among films), against a bar of 10% and 69% for predicting no change", "least_change_taken_as_resolved": "17%"}}, "failed": {"Tauc gap, between like materials": "an error in a change of 29%, against a bar of 9% and 24% for predicting no change"}}, "atoms_in_the_cell": {"Sb": 56, "Se": 15, "Te": 29}, "density_g_per_cm3": 5.773, "youngs_modulus_gpa": 24.238, "mean_coordination": 2.64, "mean_bond_length_angstrom": 2.841, "formation_energy_ev_per_atom": 0.003, "bulk_modulus_gpa": 19.462, "shear_modulus_gpa": 9.377, "failures": [], "structure_from_the_learned_potential": {"cubic_cell_side_angstrom": 14.776, "positions_angstrom": {"Sb": [[2.662, 3.123, 9.459], [4.209, 0.578, 5.891], [1.328, 1.196, 0.482], [5.554, 13.22, 8.064], [11.797, 10.925, 11.072], [2.338, 10.648, 5.271], [14.388, 13.64, 1.028], [13.58, 6.982, 0.25], [13.121, 2.117, 1.991], [3.064, 4.495, 5.395], [7.312, 11.724, 9.808], [13.535, 6.343, 4.029], [0.849, 9.077, 1.347], [7.117, 3.735, 4.972], [9.643, 8.558, 7.215], [4.89, 4.048, 3.18], [2.072, 6.994, 2.88], [1.103, 6.966, 9.896], [1.904, 11.997, 0.387], [14.485, 4.871, 6.329], [9.734, 0.25, 10.237], [4.025, 8.666, 4.038], [13.184, 1.35, 5.921], [0.055, 4.291, 9.82], [6.724, 0.41, 4.582], [0.351, 4.251, 12.666], [5.121, 3.098, 6.991], [13.724, 14.197, 9.647], [7.829, 1.879, 8.676], [8.747, 11.378, 7.214], [5.024, 5.352, 12.044], [10.096, 7.889, 13.825], [3.761, 7.067, 6.43], [8.262, 5.615, 13.697], [3.001, 13.574, 11.363], [10.814, 5.436, 4.575], [0.242, 13.492, 3.851], [13.416, 11.264, 7.057], [2.822, 12.386, 8.643], [3.401, 5.704, 0.66], [6.564, 12.407, 3.412], [10.138, 12.04, 0.805], [10.294, 6.903, 9.947], [9.576, 4.412, 1.171], [14.32, 1.51, 12.967], [6.745, 0.209, 12.614], [5.766, 7.325, 0.267], [0.815, 7.459, 7.074], [0.972, 11.713, 12.406], [9.686, 4.461, 11.499], [3.714, 9.715, 12.501], [10.111, 14.74, 3.567], [7.086, 10.973, 13.913], [6.231, 9.099, 9.353], [7.334, 8.259, 4.1], [12.453, 5.335, 12.823]], "Se": [[12.179, 13.858, 4.953], [7.046, 6.357, 2.364], [5.875, 0.812, 10.06], [9.053, 1.358, 12.489], [9.217, 8.872, 11.18], [11.306, 2.602, 3.761], [0.294, 1.51, 4.134], [5.134, 12.023, 11.99], [7.302, 13.148, 0.549], [8.681, 9.393, 0.702], [5.937, 8.375, 11.893], [11.02, 14.554, 1.151], [12.575, 10.834, 1.085], [11.317, 7.104, 1.459], [0.915, 0.823, 10.813]], "Te": [[7.117, 4.734, 10.107], [3.12, 12.77, 3.593], [7.721, 2.246, 1.442], [14.575, 4.59, 2.031], [9.342, 11.844, 3.803], [5.876, 2.518, 14.143], [11.502, 2.976, 14.439], [5.906, 11.077, 6.088], [6.997, 6.398, 6.242], [3.819, 5.842, 9.466], [13.149, 13.078, 12.546], [11.252, 12.452, 8.513], [4.657, 9.966, 0.664], [11.707, 5.009, 7.214], [3.497, 14.339, 14.567], [3.398, 2.935, 12.198], [12.014, 1.794, 9.756], [14.73, 10.868, 9.512], [3.418, 9.681, 9.29], [2.114, 7.157, 13.325], [10.238, 8.372, 4.434], [12.939, 7.527, 10.857], [3.972, 1.379, 3.112], [0.51, 14.772, 7.296], [9.711, 12.288, 12.634], [8.541, 14.593, 6.738], [14.685, 10.249, 3.785], [12.533, 8.594, 7.15], [12.986, 9.578, 13.624]]}}, "structure_relaxed_by_dft": {"cubic_cell_side_angstrom": 14.988, "positions_angstrom": {"Sb": [[2.69, 3.101, 9.699], [4.243, 0.733, 6.146], [1.535, 1.153, 0.478], [5.775, 13.54, 8.264], [12.231, 11.208, 11.149], [1.991, 10.729, 5.408], [14.838, 13.785, 0.985], [13.739, 7.092, 0.257], [13.434, 2.208, 1.94], [2.985, 4.599, 5.693], [7.518, 11.79, 9.785], [13.579, 6.397, 4.144], [0.733, 9.35, 1.248], [7.02, 3.887, 4.886], [9.716, 8.631, 7.272], [4.615, 4.226, 3.346], [1.986, 7.321, 2.818], [1.206, 7.053, 10.068], [2.087, 12.075, 0.399], [14.47, 4.932, 6.51], [9.708, 0.329, 10.454], [3.891, 8.905, 4.219], [13.286, 1.326, 5.937], [0.118, 4.391, 10.119], [6.743, 0.458, 4.778], [0.478, 4.308, 12.959], [5.192, 3.277, 7.147], [13.852, 14.552, 9.808], [7.954, 1.878, 8.666], [8.924, 11.465, 7.222], [5.227, 5.324, 12.136], [10.131, 7.931, 13.936], [3.606, 7.253, 6.603], [8.353, 5.559, 13.913], [3.087, 13.789, 11.673], [10.861, 5.519, 4.598], [0.198, 13.691, 3.875], [13.562, 11.444, 7.216], [3.023, 12.767, 8.923], [3.299, 5.972, 0.61], [6.599, 12.68, 3.69], [10.556, 12.244, 0.602], [10.434, 7.063, 10.197], [9.861, 4.557, 1.159], [14.685, 1.552, 13.198], [6.813, 0.01, 13.147], [5.788, 7.367, 0.121], [0.677, 7.519, 7.264], [1.121, 11.799, 12.607], [9.824, 4.575, 11.67], [3.87, 9.939, 12.649], [10.276, 14.971, 3.491], [7.391, 11.091, 13.912], [6.198, 9.286, 9.413], [7.325, 8.291, 3.86], [12.761, 5.344, 13.086]], "Se": [[12.187, 14.07, 5.073], [7.133, 6.321, 2.156], [5.962, 0.639, 9.899], [8.97, 1.423, 12.693], [9.294, 8.916, 11.552], [11.679, 2.664, 3.74], [0.276, 1.378, 4.19], [5.238, 12.232, 12.165], [7.521, 13.389, 0.237], [8.94, 9.608, 0.586], [5.993, 8.549, 11.962], [11.426, 14.728, 1.189], [12.916, 11.002, 0.782], [11.522, 7.072, 1.521], [0.951, 0.862, 10.989]], "Te": [[7.299, 4.624, 10.253], [2.974, 12.895, 3.82], [7.974, 2.358, 1.736], [14.837, 4.684, 2.242], [9.354, 12.161, 3.679], [5.94, 2.146, 14.891], [11.698, 2.995, 14.655], [6.26, 11.032, 6.022], [6.898, 6.536, 6.043], [3.882, 5.827, 9.618], [13.599, 13.173, 12.766], [11.477, 12.735, 8.688], [5.007, 10.09, 0.559], [11.672, 5.111, 7.28], [3.781, 14.442, 0.17], [3.741, 2.881, 12.335], [12.052, 1.836, 9.983], [14.982, 10.949, 9.575], [3.433, 10.005, 9.377], [2.112, 7.462, 13.511], [10.196, 8.455, 4.456], [13.113, 7.564, 11.034], [3.859, 1.499, 3.394], [0.357, 14.965, 7.435], [10.053, 12.522, 12.711], [8.705, 14.85, 6.789], [14.708, 10.325, 3.739], [12.562, 8.754, 7.246], [13.069, 9.448, 13.586]]}}, "run_times": ["melt and quench on a learned NEP in LAMMPS, and an anneal on PET-MAD-S 1.6, 6 runs (100 atoms): 879 to 1,200 s each on 4 vCPUs (AMD EPYC, Intel Xeon).", "r²SCAN+rVV10 relaxation in VASP, 6 runs (100 atoms): 862 to 3,710 s each on 16 vCPUs (AMD EPYC, Intel Xeon).", "r²SCAN response to a field in VASP, with no result, 3 runs: 87 to 20,751 s each on 16 vCPUs (AMD EPYC).", "r²SCAN+rVV10 elastic constants in VASP, 6 runs (100 atoms): 989 to 1,546 s each on 16 vCPUs (AMD EPYC, Intel Xeon).", "HSE06 levels in VASP, 4 runs (100 atoms): 238 to 280 s each on 16 vCPUs (AMD EPYC).", "r²SCAN optical spectrum in VASP, 4 runs (100 atoms): 568 to 1,095 s each on 16 vCPUs (AMD EPYC).", "r²SCAN response to a field in VASP (100 atoms): 17,974 s on 16 vCPUs (AMD EPYC)."]}